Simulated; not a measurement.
{"formula": "HfTiO4", "space_group": "I-4m2", "property": "Pockels effect", "method": {"name": "r²SCAN perturbation theory for χ⁽²⁾, the Raman tensors, the Born charges and the vibrations at Γ, in a clamped cell at 0 K and at low optical frequency", "program": "The DFT code, with our own scripts for combining those by Veithen, Gonze and Ghosez's formula", "known_error": "In our tests of χ⁽²⁾, from which the electrons' part follows, on 17 crystals with gaps over 1.5 eV in r²SCAN, a main entry was typically 15% from the one measured with infrared light and at worst 3 times it, in NaNO₂, and small entries were far rougher."}, "notes": ["The electrons' response keeps r²SCAN's own gap, which is about 2.6 eV on its k-mesh, though a mesh can miss the band edges. The electrons' part of r doesn't rest on the vibrations, and is given for its own best directions.", "The values leave out spin–orbit coupling.", "The remaining notes are on the crystal's structure and ground state.", "The gap in r²SCAN is typically 20 to 30% too narrow, by our tests."], "values": {"largest_r_pm_per_V": null, "largest_n3r_pm_per_V": null, "largest_n3r_over_the_permittivity_along_the_field_pm_per_V": null, "largest_electrons_part_pm_per_V": 1.83, "refractive_indices_for_light_polarised": {"across c": 2.263, "along c": 2.141}}, "measured": ["Measured on HfTiO4 (orthorhombic, Pbcn): refractive index 2.2 (film, at 550 nm, annealed, XPS Hf:Ti 0.38:0.62).", "Measured on HfTiO4 (orthorhombic, Pbcn): refractive index 2.08 (film, at 550 nm, as deposited, XPS Hf:Ti 0.48:0.52)."], "structure": {"cell": {"a": 3.889, "c": 10.081}, "sites": [["Hf", "2a", 0, 0, 0], ["Ti", "2c", 0, 0.5, 0.25], ["O", "4e", 0, 0, 0.2131], ["O", "4f", 0, 0.5, 0.0546]], "relaxed_in": "r²SCAN", "starting_structure": "a calculated one from the Open Quantum Materials Database"}, "ground_state": {"method": "r²SCAN", "program": "dft", "energy_above_hull_meV_per_atom": 46, "magnetic_order": "none"}, "notes_on_the_results": {"notes": ["No r is given. A vibration at Γ is imaginary, at 131i cm⁻¹, so in r²SCAN the crystal would distort, unless zero-point motion or heat holds it. The ions' response is given only at a minimum. That vibration's kinetic energy is 80% Ti and 12% O. Moving the atoms along the vibration at 131i cm⁻¹ would lower the space group to Cm or C2, or further, depending on how its components are combined.", "The remaining notes are on the crystal's structure and ground state.", "Another structure of this formula, one from the Materials Project in space group P1, lies 17 meV per atom below the crystal."]}, "run_times": {"this_property": ["r²SCAN DFPT Raman tensors and χ⁽²⁾ with their ground state (6 atoms, 6×6×6 k-mesh, further k-points of its own for the field's response): 32 s on 16 vCPUs (AMD EPYC).", "r²SCAN DFPT Γ-point phonons, permittivity and Born charges with their ground state (6 atoms, 200 k-points, further k-points of its own for the field's response): 29 s on 4 vCPUs (AMD EPYC).", "Together these used 10 vCPU-minutes."]}}